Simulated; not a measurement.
{"film": "amorphous In–Ga–Zn oxide (In:Ga:Zn = 2:1:3)", "defect": "one added O", "series": "Added O atoms in amorphous In–Ga–Zn oxide (In:Ga:Zn = 2:1:3), from site to site", "method": "Plane-wave PAW DFT in our DFT code, at the one k-point (¼, ¼, ¼) and at the film's own fixed lattice. r²SCAN found the structures, with the middle of a smooth cutoff at 330 eV in the searches and then at 540 eV. HSE06, DD-PBE0 and HISS are single points at those structures, at 510 eV. DD-PBE0 has 1/ε∞ = 0.26 of exact exchange, by the film's calculated ε∞, and HISS is a double range-separated hybrid. An even number of electrons was relaxed without spin, and then tested for a lower magnetic state in r²SCAN, but in the hybrids only at a peroxide's saddles with a narrow gap. \"HSE06, relaxed\" is no single point, but has each structure converged again in HSE06. At each charge DFT relaxed starting structures about the site. Where a first round of those gave a form of the wanted sort, with an even number of electrons, a learned potential proposed more. The lowest form of that sort was taken, which needn't be the lowest in the cell. Where hops were searched, it then settled, step by step, into any lower minimum that it reaches with its charge kept, either over less than 0.2 eV or, if that minimum is no hop away, by a way no higher than its lowest hop. The film wasn't annealed about it. At −2 the added O is an oxide ion like the rest, and is taken to be the one that is left over when all O are matched to the perfect film's sites by the least movement. At 0 two O are bonded, as a peroxide. The first starts lay within about 3.5 Å of the chosen O, and were followed wherever they relaxed to. The charge −1, which has one hole within 4.2 Å of the added O, was searched from their forms. A single hole counts as trapped if two atoms have at least 0.45 of its spin in r²SCAN, by Hirshfeld's moments. r²SCAN tends to spread a hole, and to distort the film too little about it. It may find none where a hybrid would, and the hybrids' single points may bind one too weakly. That, or a missed form, would make the correlation energy U too low. So a hole was also relaxed in HSE06 directly, with the metals pushed back from one O near the defect, and the spin set there. It began from r²SCAN's lowest minimum, or from the form with no hole, and r²SCAN's starts may include its result. In \"HSE06, relaxed\", levels and comparisons between sites take the lower of the two forms, unless that hole went over 4.2 Å away. Where it's over 0.1 eV the lower, those comparisons leave out the other methods' values that involve this charge, as a film's means always do. They leave out those values in every method where HSE06's hole didn't stay at the defect, and r²SCAN's lies over 0.2 eV above one that spread or went elsewhere. A formation energy has the Fermi level at the same method's conduction edge, counts O from ½O₂ at rest, and has Kumagai and Oba's correction for a charge's images. A level (q/q′) is the Fermi level at which those charges' lowest forms tie. Unless they say otherwise, levels are counted from the same method's conduction edge in the perfect cell, with its atoms at rest, so a positive one is in the band. The valence edge is that cell's highest filled level, and a level under it means that the holes would rather be in the band. Two charges' forms may lie at different places, and what is calculated from both then includes the energy of that move. The edges are from a 2×2×2 mesh through Γ. Electrons that spread over more than a quarter of the atoms are the band's, and give no value. Atoms' charges and spins, lengths and harmonic wavenumbers are r²SCAN's, the last with all but the defect's own atoms held. A free energy adds the ideal gases, those atoms' modes and an O₂'s spin states, less the chosen O's three modes for each O of the film that those atoms include or replace, and no other change in the film's vibrations or edges. To see whether the glass itself had relaxed, each of r²SCAN's forms was undone and relaxed, which can miss a gain. A form one hop away wasn't, and may include one. It's the end of a hop that was recorded, and others may end lower. In, Ga and Zn count as bonded to O, F or N within 2.65, 2.35 and 2.5 Å, and to Cl within 0.35 more. Two anions are bonded within 2.1 Å, or 2.3 with Cl. A metal's count of O leaves out an added O₂. Its bond to O is broken or made if it passes that length by 0.15 Å on both sides. Coordinates are in Å from the middle of the defect's anions, or from the O that has most of a lone hole, as are a form's distances to the chosen site and to other forms. The film's change leaves out any atom that is added or taken out, with its bonds.", "film's_making": "The film is modelled by 7 cubic, periodic and stoichiometric cells of 162 atoms, with no surface and no hydrogen of their own. A learned potential cooled each from a melt, at 10 K/ps from 1,900 to 700 K, at no pressure. 3 more of this film's cells were dropped for beginning to crystallise. r²SCAN relaxed the cells to zero pressure, though a cube keeps a shear stress of about 1 GPa, and aged them: it put a vacancy (neutral, and +2) or a proton at each O, or a hydride beside each metal atom, relaxed, undid that and relaxed again, and kept any form that was over 0.04 eV lower with no O–O or metal–metal bond. A wider search can still find lower ones. A sputtered or ALD film isn't made so, and its structure may differ.", "known_errors": "At 30 sites of ten such defects in three compositions, r²SCAN's search was repeated with up to twice the starts and other random shakes. Of their 55 forms, 51 kept their energy within 0.05 eV. The other four differed by 0.3 to 0.5 eV (20 to 35% of r²SCAN's mean gap), two each way, so a search can miss a lower form. In cells four times as large, relaxed again in r²SCAN at the lower cutoff and with no new search, 55 formation energies moved by 0.13 eV, and 39 levels by 0.12 (root mean squares; both about 9% of that gap). Those of charged added O, of two holes and of two trapped electrons moved by up to 0.5. At the same structures, 16 r²SCAN levels differed in VASP by 0.04 eV, and 47 formation energies by 0.08 (root mean squares; 3 and 6% of that gap). From each method's conduction edge, 27 two-electron levels of added O, and of N, F or Cl in an O's place, lay on average 0.60 eV higher in r²SCAN than in the RPA with G₀W₀'s edge, and 0.42 higher in HSE06 (20 and 14% of G₀W₀'s gap). DD-PBE0's and HISS's differed from the RPA's by 2 and 4% of it (root mean squares).", "lab_check": "No energy or level of this defect in an amorphous film was compared with a measurement, so those and their trends with composition are unchecked. We found no sound measured energy of a peroxide of In, Ga or Zn. In crystals, the enthalpies of making Li₂O₂, SrO₂ and BaO₂ from their metals' oxides and O₂ were compared with measured ones, at 298 K and with r²SCAN's harmonic modes. HSE06's were too high by 0.29 eV for each added O (a root mean square; 49% of their size), which misses our bar of 0.2 eV, DD-PBE0's by 49%, HISS's by 41% and r²SCAN's by 27%. HSE06's changes between metals were off by 17% of the measured changes, within our bar of 50%. HSE06's gap of amorphous InGaZnO₄ is 21% under measured ones, and DD-PBE0's and HISS's are 8 to 9% over.", "cell": {"atoms": "In24 Ga12 Zn36 O90", "side_Å": 12.63, "film's_density_g/cm³": 6.06}, "site": "cell 4, site 117, an O that was chosen at random, apart from its cell's others", "cell's_gap_eV": {"r²SCAN": 1.13, "HSE06": 2.23, "DD-PBE0": 3.02, "HISS": 3.15, "HSE06, relaxed": 2.29}, "calculated_static_permittivity_in_the_correction": 14.4, "charges": [{"charge": "0", "starting_structures": "45", "it_is": "a peroxide ion", "bonds": ["O–O at 1.472 Å"], "its_anions": [{"atom": "O", "its_metals_(and_how_many_O_each_has)": "In at 2.16 Å (6 O), In at 2.25 Å (6 O), In at 2.29 Å (6 O)", "Bader_charge_e": -0.76}, {"atom": "O", "its_metals_(and_how_many_O_each_has)": "Zn at 2.07 Å (4 O), Zn at 2.10 Å (5 O)", "Bader_charge_e": -0.66}], "from_the_chosen_site_Å": 2.93, "film's_change": {"furthest_move": "O by 0.40 Å", "bonds_broken": "1 Zn–O"}, "atoms_within_3.5_Å_xyz": "O -0.31 0.57 0.34; O 0.31 -0.57 -0.34; Zn 1.08 -1.26 1.45; Zn -1.35 -1.72 -0.94; In -1.51 1.82 -0.95; In -1.89 0.03 1.84; O 2.26 0.30 1.38; In 1.04 2.10 1.40; O -2.22 -0.15 -1.86; Zn 1.35 1.57 -2.22; O 2.03 2.24 -0.48; O -0.55 -1.49 2.62; O -0.14 -3.09 -0.04; O -2.70 -1.49 0.51; Ga 3.23 0.24 -0.26; O -0.66 3.21 0.46; O -0.43 1.71 -2.83; O -3.08 1.24 0.42; Zn 1.60 -2.86 -0.70; O -0.68 1.61 2.86", "its_own_atoms'_wavenumbers_cm⁻¹": [906, 459, 383, 358, 306, 226], "formation_energy_eV": {"r²SCAN": 0.81, "HSE06": 1.0, "DD-PBE0": 0.99, "HISS": 0.88, "HSE06, relaxed": 1.01}, "to_add_for_a_free_energy_eV": {"against": "0.2 bar of O₂"}}, {"charge": "−1", "starting_structures": "9, of which 7 trapped their charge on other atoms", "its_anions": [{"atom": "O", "its_metals_(and_how_many_O_each_has)": "Zn at 2.04 Å (5 O), Zn at 2.17 Å (5 O), Zn at 2.29 Å (5 O)", "Bader_charge_e": -0.82, "spin": 0.79}], "atoms_with_at_least_0.1_of_the_hole's_spin": [{"atom": "O", "its_metals_(and_how_many_O_each_has)": "Zn at 2.04 Å (5 O), Zn at 2.17 Å (5 O), Zn at 2.29 Å (5 O)", "Bader_charge_e": -0.82, "spin": 0.79, "is_the_defect's_own_atom": true}, {"atom": "O", "its_metals_(and_how_many_O_each_has)": "In at 2.16 Å (6 O), In at 2.20 Å (6 O), Zn at 2.22 Å (5 O), In at 2.24 Å (6 O)", "Bader_charge_e": -1.25, "spin": 0.12, "from_the_first_Å": 2.47, "is_the_defect's_own_atom": false}], "from_the_chosen_site_Å": 2.76, "film's_change": {"furthest_move": "Zn by 0.51 Å", "move_over_0.5_Å": "1 Zn"}, "atoms_within_3.5_Å_xyz": "O 0.00 0.00 0.00; Zn -1.77 -0.80 0.64; Zn 0.84 1.91 -0.60; Zn 1.09 -1.83 0.83; O -0.79 1.11 2.06; O -0.54 -2.02 1.80; Zn -1.79 0.92 -1.90; O 1.46 -2.19 -0.98; O -0.88 2.50 -1.17; O 2.63 1.14 -0.51; O -2.82 0.69 -0.26; Zn 0.44 -0.44 3.06; O 2.84 -0.90 1.19; In -1.91 2.48 0.75; Ga 2.81 1.04 1.38; In 3.11 -0.86 -1.20; O 1.60 2.86 1.16; O -1.79 -0.70 -2.93", "formation_energy_eV": {"r²SCAN": 0.51, "HSE06": 0.7, "DD-PBE0": 0.34, "HISS": 0.2, "HSE06, relaxed": 0.66}, "of_which_the_images'_correction_in_r²SCAN_eV": 0.11, "the_hole_as_it_relaxed_in_HSE06_directly,_with_that_method's_lengths_and_spins": {"its_anions": [{"atom": "O", "its_metals_(and_how_many_O_each_has)": "Ga at 1.89 Å (4 O), In at 2.16 Å (6 O)", "spin": 0.72}], "atoms_with_at_least_0.1_of_the_hole's_spin": [{"atom": "O", "its_metals_(and_how_many_O_each_has)": "Ga at 1.89 Å (4 O), In at 2.16 Å (6 O)", "spin": 0.72, "is_the_defect's_own_atom": true}, {"atom": "O", "its_metals_(and_how_many_O_each_has)": "Zn at 1.94 Å (4 O), Zn at 2.01 Å (4 O), In at 2.15 Å (6 O), In at 2.18 Å (6 O)", "spin": 0.14, "from_the_first_Å": 2.38, "is_the_defect's_own_atom": false}], "from_the_chosen_site_Å": 2.27, "from_the_other_charges'_forms_Å": {"0": 5.0, "−2": 0.6}, "film's_change": {"furthest_move": "O by 1.15 Å", "move_over_0.5_Å": "4 O, 2 Zn and 1 Ga", "bonds_broken": "1 Ga–O and 3 Zn–O", "bonds_made": "1 In–O and 3 Zn–O"}, "formation_energy_eV": {"HSE06, relaxed": 0.81}}}, {"charge": "−2", "starting_structures": "48", "it_is": "an oxide ion", "its_anions": [{"atom": "O", "its_metals_(and_how_many_O_each_has)": "Ga at 1.83 Å (4 O), In at 2.09 Å (6 O), In at 2.22 Å (6 O)", "Bader_charge_e": -1.3}], "from_the_chosen_site_Å": 2.52, "film's_change": {"furthest_move": "O by 1.20 Å", "move_over_0.5_Å": "5 O, 1 Ga and 2 Zn", "bonds_broken": "1 Ga–O and 3 Zn–O", "bonds_made": "1 In–O, 1 Ga–O and 3 Zn–O"}, "atoms_within_3.5_Å_xyz": "O 0.00 0.00 0.00; Ga 0.26 -1.29 -1.27; In 0.40 0.87 1.86; In -1.63 1.18 -0.95; O -0.45 -0.02 -2.53; Zn -1.83 -1.41 1.19; O -0.72 -2.51 -0.23; O -0.83 2.37 0.76; O 2.37 1.00 1.02; O -2.80 -0.21 0.08; O -1.04 -0.45 2.81; O 2.13 -2.24 1.06; O 1.73 2.10 -1.85; Zn 3.10 1.19 -0.82; O 1.66 -2.28 -1.95", "its_own_atoms'_wavenumbers_cm⁻¹": [712, 403, 253], "formation_energy_eV": {"r²SCAN": -0.47, "HSE06": -0.54, "DD-PBE0": -1.24, "HISS": -1.42, "HSE06, relaxed": -0.6}, "of_which_the_images'_correction_in_r²SCAN_eV": 0.33, "to_add_for_a_free_energy_eV": {"against": "0.2 bar of O₂"}}], "between_the_charges'_forms_in_r²SCAN_Å": {"0 and −1": 1.9, "0 and −2": 5.3, "−1 and −2": 5.0}, "levels_from_the_conduction_edge_eV": {"(0/−2)": {"r²SCAN": -0.64, "HSE06": -0.77, "DD-PBE0": -1.11, "HISS": -1.15, "HSE06, relaxed": -0.81}, "(0/−1)": {"r²SCAN": -0.3, "HSE06": -0.3, "DD-PBE0": -0.64, "HISS": -0.67, "HSE06, relaxed": -0.36}, "(−1/−2)": {"r²SCAN": -0.97, "HSE06": -1.24, "DD-PBE0": -1.58, "HISS": -1.62, "HSE06, relaxed": -1.26}}, "those_levels_over_the_valence_edge_eV": {"(0/−2)": {"r²SCAN": 0.49, "HSE06": 1.46, "DD-PBE0": 1.9, "HISS": 2.0, "HSE06, relaxed": 1.48}, "(0/−1)": {"r²SCAN": 0.83, "HSE06": 1.93, "DD-PBE0": 2.37, "HISS": 2.47, "HSE06, relaxed": 1.93}, "(−1/−2)": {"r²SCAN": 0.16, "HSE06": 0.98, "DD-PBE0": 1.44, "HISS": 1.53, "HSE06, relaxed": 1.03}}, "correlation_energy_U,_the_second_electron's_level_less_the_first's_eV": {"r²SCAN": -0.67, "HSE06": -0.95, "DD-PBE0": -0.94, "HISS": -0.95, "HSE06, relaxed": -0.9}, "stablest_of_these_charges_at_the_conduction_edge,_before_any_hop": {"r²SCAN": "−2", "HSE06": "−2", "DD-PBE0": "−2", "HISS": "−2", "HSE06, relaxed": "−2"}, "those_methods_agree_on_it": true, "repeats": [{"method": "Exact exchange with RPA correlation in our DFT code, on r²SCAN's orbitals, with a screening cutoff of 200 eV and at the same k-point and structures. The program warns of so coarse a mesh, but in one InGaZnO₄ cell a 2×2×2 one moved a level and two barriers of vacancies or H by under 0.01 eV (about 1% of a barrier). The gap and the edge are G₀W₀'s, on r²SCAN, with a 2×2×2 mesh and a screening cutoff of 100 eV, and the images' correction is r²SCAN's.", "cell's_gap_eV": 2.58, "level_(0/−2)_from_the_conduction_edge_eV": -1.2}], "notes": ["At charge −2, the film doesn't go back once the defect is undone, but in r²SCAN stays 0.14 eV over where it began.", "At charge −1, r²SCAN's search also reached a form that is 0.20 eV lower, but isn't counted, as it traps its charge on other atoms."], "note_on_the_runs": "A run of rough relaxations has up to four, with the time of all and the steps of the longest.", "run_times": ["rough r²SCAN relaxations of a search, in our DFT code, 39 runs (162 to 163 atoms): 82 to 3,664 s each on 4 vCPUs (AMD EPYC, Intel Xeon).", "relaxations with a learned potential, and not DFT, 2 runs (163 atoms): 6 to 7 s each on one shared H100.", "r²SCAN relaxation and single point, in our DFT code, 4 runs (162 to 163 atoms): 246 to 496 s each on 8 vCPUs (AMD EPYC, Intel Xeon).", "single points in HSE06, DD-PBE0, HISS, with the search for lower states, in our DFT code, 3 runs (163 atoms): 47 to 117 s each on one H100.", "HSE06 relaxation and single point, in our DFT code, 4 runs (163 atoms): 21 to 66 s each on one H100.", "r²SCAN force constants by finite differences, in our DFT code, 3 runs (162 to 163 atoms): 204 to 1,042 s each on 8 vCPUs (AMD EPYC, Intel Xeon).", "the molecule O₂ in each method, in our DFT code (2 atoms): 46 s on one H200.", "single point with r²SCAN, then GW, in our DFT code (162 atoms): 46 s on one H100.", "single point with r²SCAN, then the RPA, in our DFT code, 2 runs (163 atoms): 86 to 89 s each on one H100.", "rough r²SCAN relaxations of a search, in our DFT code (162 atoms): 7 s on one H200.", "r²SCAN relaxation and single point, in our DFT code (162 atoms): 18 s on one H200.", "single points in HSE06, DD-PBE0, HISS, with the search for lower states, in our DFT code (162 atoms): 35 s on one H200.", "HSE06 relaxation and single point, in our DFT code (162 atoms): 26 s on one H200.", "single points in r²SCAN, HSE06, DD-PBE0, HISS, with the search for lower states, in our DFT code (162 atoms): 97 s on one H200.", "single points in HSE06, with the search for lower states, in our DFT code (162 atoms): 31 s on one H200."]}